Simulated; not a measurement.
{"formula": "Ba2CuSi2O7", "space_group": "C2/c", "property": "relaxed structure and formation energy", "method": {"name": "r²SCAN", "program": "dft", "known_error": "On oxides and halides in our tests, it missed measured formation enthalpies by 0.07 eV per atom and volumes by 1% on average. Its competing phases and elements may have used one too. Put on one zero, their energies agreed within 0.13 meV per atom in nine of ten, but about one magnetic run in fifty ended in another state."}, "notes": ["The hull is built from a list of measured and predicted phases of these elements, in the same method. Most of those were relaxed by a learned potential and then loosely by DFT, which in a few left the potential's cell as it was.", "In our tests the cohesive energies of 22 transition metals missed by 0.4 eV per atom on average, and a compound carries its elements' errors in proportion.", "A label such as O1 counts that element's sites, in the structure's order.", "The formation energy is relative to bcc Ba, fcc Cu, diamond Si and O₂ molecules.", "A real form can lie above another if it is made at high pressure or temperature. DFT can also misrank two forms, as r²SCAN puts rutile above anatase, and hcp Co above bcc.", "r²SCAN can choose the wrong magnetic order, or give one to a crystal that really has none."], "caution": "Some of these results are doubtful; see the notes after them.", "values": {"formation_energy_eV_per_atom": -2.796, "energy_above_hull_meV_per_atom": 34, "cohesive_energy_eV_per_atom": 5.9, "band_gap_eV": 1.44, "gap_is_direct": true, "least_direct_gap_eV": 1.44, "density_g_per_cm3": 4.67, "volume_Å3_per_atom": 15.01, "magnetic_order": "antiferromagnetic", "kind_of_order_is_decided_in_this_method": true, "net_moment_μB_per_formula_unit": 0.0, "dimensions_of_bonding": 3, "is_polar": false, "nearest_neighbours_Å": {"Si–O": 1.6, "Cu–O": 1.93, "Ba–O": 2.62}, "neighbours": {"Ba": "8 O at 2.62 to 3.05 Å [1 more O at 3.57 Å]", "Cu": "4 O (2 at 1.93 and 2 at 1.94 Å) [CuO₄, with angles of 96, 106, 126 and 131°]", "Si": "4 O at 1.60 to 1.67 Å [SiO₄ tetrahedron, angles 102 to 116°]", "O1": "2 Si at 1.67 Å (138° apart) and 2 Ba at 3.05 Å", "O2 and O4": "1 Si at 1.62 to 1.63 Å, 1 Cu at 1.93 to 1.94 Å (Si–O–Cu 123 to 124°) and 2 Ba at 2.76 to 3.01 Å", "O3": "1 Si at 1.60 Å and 3 Ba (1 at 2.62 and 2 at 2.80 Å)"}, "shortest_distances_of_other_pairs_Å": {"Si–Si": 3.12, "Cu–Si": 3.14, "Ba–Si": 3.43, "Ba–Cu": 3.85}, "lowest_mixture_of_other_formulas": [{"formula": "BaSiO3", "space_group": "C2/c", "share_of_atoms": 0.833, "formation_energy_eV_per_atom": -3.243, "structure_is_from": "the Materials Project"}, {"formula": "CuO", "space_group": "C2/c", "share_of_atoms": 0.167, "formation_energy_eV_per_atom": -0.771, "structure_is_from": "the Materials Project"}], "energy_above_that_mixture_meV_per_atom": 34}, "measured": ["Measured on Ba2CuSi2O7 (P-421m): volume 15.19 Å³/atom (diffraction)."], "structure": {"cell": {"a": 8.64, "b": 10.428, "c": 8.48, "beta": 109.4}, "sites": [["Ba", "8f", 0.23, 0.0433, 0.4692], ["Cu", "4e", 0, 0.7419, 0.25], ["Si", "8f", 0.1155, 0.2679, 0.1421], ["O", "4e", 0, 0.3258, 0.25], ["O", "8f", 0.0494, 0.3432, 0.9648], ["O", "8f", 0.1006, 0.1147, 0.1317], ["O", "8f", 0.2026, 0.1807, 0.7486]], "relaxed_in": "r²SCAN", "before_relaxation": {"source": "a calculated one from the Materials Project", "space_group": "C2/c", "cell": {"a": 8.661, "b": 10.627, "c": 8.66, "beta": 110.12}, "sites": [["Ba", "8f", 0.2272, 0.0399, 0.4726], ["Cu", "4e", 0, 0.7369, 0.25], ["Si", "8f", 0.1123, 0.2722, 0.1402], ["O", "4e", 0, 0.3306, 0.25], ["O", "8f", 0.0304, 0.3421, 0.9609], ["O", "8f", 0.1036, 0.1201, 0.1368], ["O", "8f", 0.2039, 0.1691, 0.7647]]}}, "notes_on_the_results": {"notes": ["DFT reaches this structure both by itself and after a learned potential has taken the relaxation's first steps. No distortion of lower symmetry was looked for, except any that an order of spins or orbitals brings, so the crystal may be unstable against one.", "Another structure of this formula, a measured one (COD 9014399) in space group P-42_1m, lies 10 meV per atom below the crystal. That structure has a formation energy of −2.806 eV per atom and 15.3 Å³ per atom, and is listed with 24 atoms in its primitive cell. On its own mesh of k-points, that structure's gap is 1.6 eV in r²SCAN (a full calculation may find another magnetic order, and a gap that differs by about 1 eV).", "The relaxed crystal is itself among the listed phases, one from the Materials Project, and the Materials Project or the COD lists a sample in its space group.", "The band gap is direct, at Γ. The valence bands are as high at the zone-boundary point k = (0, 1, 0), to within 0.01 eV. Here k is in the reciprocal axes of the conventional cell.", "Without a U, the gap in r²SCAN of a compound with moments on an open d shell can be several times too narrow."]}, "run_times": {"relaxation_and_ground_state": ["The learned potential PET-MAD, first guess at the structure, which DFT may not use (24 atoms): 14 s on 4 vCPUs (AMD EPYC).", "r²SCAN single point, 18 runs (spin-polarised): from 7 s (24 atoms, 48 k-points, light settings) to 44 s (24 atoms, 120 k-points) on 16 vCPUs, summing to 4.7 min.", "r²SCAN single point (24 atoms, 30 k-points, light settings): 10 s on 4 vCPUs (AMD EPYC).", "r²SCAN relaxation, 2 runs (24 atoms, 30 k-points, spin-polarised): 20 s (6 steps) and 25 s (7 steps) on 16 vCPUs (AMD EPYC).", "r²SCAN single point with band energies, 2 runs (24 atoms, 120 k-points, spin-polarised): 29 s (bands at 16 k-points) and 59 s (bands at 72 k-points) on 16 vCPUs (AMD EPYC).", "Together these used 1.9 vCPU-hours."]}}